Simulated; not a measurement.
{"formula": "ZnAl2S4", "space_group": "I-42m", "property": "band gap under pressure", "method": {"name": "r²SCAN, from cells of slightly less and more volume with the shape and atoms relaxed, at 0 K", "program": "dft", "known_error": "In our tests of r²SCAN on nine mostly stiff crystals without moments, the gap's dE/d ln V was on average 1.0 eV from the measured one and its dE/dP 7 meV per GPa, though a soft crystal's error per GPa can be many times that."}, "notes": ["The remaining notes are on the crystal's structure and ground state.", "The gap in r²SCAN is typically 20 to 30% too narrow, by our tests."], "caution": "Some of these results are doubtful; see the notes after them.", "structure": {"cell": {"a": 5.182, "c": 10.794}, "sites": [["Zn", "2a", 0, 0, 0], ["Al", "4d", 0, 0.5, 0.25], ["S", "8i", 0.2416, 0.2416, 0.374]], "relaxed_in": "r²SCAN", "starting_structure": "a calculated one from the Alexandria database"}, "values": {"gap_slope_with_pressure_meV_per_GPa": null, "gap_slope_with_log_volume_eV": null, "least_direct_gap_slope_with_log_volume_eV": 2.29, "hydrostatic_bulk_modulus_GPa": 53.0}, "ground_state": {"method": "r²SCAN", "program": "dft", "energy_above_hull_meV_per_atom": 15, "band_gap_eV": 3.48, "magnetic_order": "none"}, "notes_on_the_results": {"notes": ["With 2% less and more volume (steps of 0.02 in ln V), and the shape and atoms relaxed, the pressure changes by +1.09 and −1.03 GPa, which is a bulk modulus of 53.0 GPa. Each 1% of volume changes a by 0.29% and c by 0.42%.", "The r²SCAN gap changes by −57 meV when squeezed and by +46 meV when stretched. Those make no single slope, as the bottom of the conduction bands moves to another k-point when stretched. The squeezed side alone gives a dE/d ln V of 2.85 eV and the stretched side 2.30, and neither counts as a result.", "The least direct gap changes by −49 meV when squeezed and by +43 meV when stretched, so its dE/d ln V is 2.29 eV and its dE/dP is −43.2 meV per GPa.", "The remaining notes are on the crystal's structure and ground state.", "The crystal lies 15 meV per atom above another structure of this formula, a measured one (COD 2310489) in space group Fd-3m."]}, "run_times": {"this_property": ["r²SCAN relaxation in a fixed cell, 5 runs (7 atoms, 245 k-points): from 10 s (1 step) to 26 s (3 steps) on 4 vCPUs (Intel Xeon), summing to 83 s.", "r²SCAN single point with band energies, 3 runs (7 atoms, 75 k-points, bands at 41 k-points): 14 to 15 s each on 4 vCPUs (Intel Xeon), summing to 44 s.", "Together these used 8.5 vCPU-minutes."]}}